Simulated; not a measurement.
{"subject": "Diffusion of one Co adatom on one layer of pseudomorphic W on Ru(0001)", "series": ["Adatoms on one layer of pseudomorphic W on Ru(0001), in which the adatom changes", "Co adatoms on Ru(0001), with a pseudomorphic cap beneath them, in which the cap changes"], "substrate": "The cell has Ru₄₈W₁₆ and one adatom, in 10.79 × 10.79 Å at 60°, and is 21.9 Å high. It was cut from the hcp crystal (a = 2.697 Å in r²SCAN+rVV10, and r²SCAN+rVV10's c/a of 1.577), with close-packed rows along x, and its lowest 32 atoms are held. The added element's arrangement is a chosen model, begun on the sites that continue the metal's own stacking, and wasn't compared with others, such as mixed, clustered or misfitted ones. The clean slab was relaxed in each semilocal method, also from one random shake, which found nothing lower by over 0.02 eV. No other reconstruction was tried, whatever the real face does.", "method": {"r²SCAN+rVV10": "Plane-wave PAW in the DFT code, with a cutoff of 510 eV (the middle of a smooth one), 3 × 3 k-points centred on Γ, Gaussian smearing of 0.15 eV extrapolated to zero, and a dipole correction. Spin is collinear, with a free moment. Each site and saddle is converged to 0.03 eV/Å on DFT's own forces, and each saddle's DFT curvature along its path is negative or nearly zero, unless a doubt says otherwise. Forces had an SCF tolerance of 1e-6 eV an atom, which is looser than the default. Each energy had the default, and the program's search for lower electronic states.", "PBEsol": "Converged in the same way at its own lattice constant (-0.2%), with a cutoff of 420 eV. Its points began at r²SCAN+rVV10's, and it had no search of its own for other sites or paths.", "RPBE": "Converged in the same way at its own lattice constant (+1.4%), with a cutoff of 420 eV. Its points began at r²SCAN+rVV10's, and it had no search of its own for other sites or paths.", "search": "The learned potential PET-OMat-S v1.0.0, corrected to this case's 13 r²SCAN+rVV10 points, proposed the structures. From 6 unlike places it found 2 sites and traced 3 paths between sites, and 6 exchanges with one surface atom, of which DFT followed the lowest if it came within about 0.6 eV of the hops. Every energy here is DFT's, but which sites a saddle joins, and the stability of each point in other directions, rest on that corrected potential. An exchange that DFT didn't follow can still end far below the adatom's lowest site.", "left_out": "The energies have no zero-point or thermal part, and no spin–orbit coupling. The cell is neutral, and the surface has no defects but those named."}, "known_errors": ["No measurement on a strained, capped, alloyed or partly covered metal was compared. Against 87 measured barriers on flat faces, mostly of metals, r²SCAN+rVV10's median error is 26% (0.08 eV), more often too high than too low, which misses our mark of 20%. Between cases that share an adatom or a substrate and differ by over 0.1 eV, it has the right order in 169 of 186 pairs, with a mean error of 47% of the mean difference. The measurements have errors too, and those of different laboratories sometimes differ severalfold. On the 67 that all three have, the median errors are 25% in r²SCAN+rVV10, 26% in PBEsol and 19% in RPBE.", "Against 26 measured adsorption energies of metal atoms, nearly all on metals, r²SCAN+rVV10's median error is 26% (0.53 eV; always guessing the measured median gives 15%), and it binds too strongly in 21. That misses our mark of 10%.", "A harder search from other starts, begun on another potential, was made for 24 random cases of this sort. It changed none of 31 barriers by over 0.03 eV, and 2 more had a value in only one of the searches. Rearranged structures are only met by chance, and it met one over 0.1 eV below the usual search's lowest in 1 of those cases. In one its lowest site was 1.6 eV (20%) higher.", "In 15 random cases on flat metals, two more layers with a finer k-mesh and more vacuum changed barriers by a mean of 0.01 eV (2% of their mean size) and at most 0.03 eV, and adsorption energies by a mean of 0.04 eV (1% or less of their mean size) and at most 0.14 eV. In 1 case the larger cell gave no barrier. In one more the two cells' lowest sites were unlike structures, 2.8 eV apart.", "In 11 random cases on flat metals, a wider cell changed barriers by a mean of 0.01 eV (3% of their mean size) and at most 0.07 eV, and adsorption energies by a mean of 0.04 eV (1% of their mean size) and at most 0.11 eV. In one more the two cells' lowest sites were unlike structures, 1.1 eV apart."], "meanings": "An adsorption energy is from the clean slab and the free atom, and is negative where the atom binds. A barrier for hopping is the highest saddle on the lowest route that was found from the adatom's lowest site to a copy of it, less that site's energy. A structure counts as rearranged, and not as a site, if an atom of the slab has left its place, or if the adatom lies over 2 Å below where it would touch the slab from above (by covalent radii).", "energies_eV": {"barrier for hopping, in the easiest direction": {"r²SCAN+rVV10": 0.114, "PBEsol": 0.267, "RPBE": 0.195}, "adsorption energy": {"r²SCAN+rVV10": -4.692, "PBEsol": -5.549, "RPBE": -4.289}}, "agreement_between_methods": ["The barrier for hopping spans 0.153 eV among these 3 methods, or 80% of their mean size.", "The adsorption energy spans 1.260 eV among these 3 methods, or 26% of their mean size.", "They agree on the sign of each energy that more than one of them gives."], "rates_per_second": {"about": "At 25, 100, 250 and 400 °C, for crossing one copy of that saddle from the site that its barrier counts from, by transition-state theory with no tunnelling or recrossing. Every method takes r²SCAN+rVV10's prefactors, which treat the adatom alone, on a held slab, as a quantum harmonic oscillator. The prefactors haven't been checked against measurements, and an error of 0.1 eV in a barrier changes a rate 49-fold at 25 °C and 5.6-fold at 400 °C.", "hopping, in the easiest direction": {"prefactor": "2.8e12, 2.8e12, 2.8e12, 2.8e12 (from vibrations of 3.1, 3.1 and 6.3 THz at the site, and 3.5 and 6.2 THz across the saddle)", "note": "The barrier is under 3 kT from 250 °C in r²SCAN+rVV10. The motion is then no longer by separate hops, and the rate is only a scale.", "r²SCAN+rVV10": "3.4e10, 8.1e10, 2.2e11, 3.9e11", "PBEsol": "8.7e7, 7.0e8, 7.5e9, 2.8e10", "RPBE": "1.4e9, 6.6e9, 3.7e10, 9.8e10", "fastest_over_slowest": "3.9e2, 1.2e2, 30, 14"}}, "routes_in_r²SCAN+rVV10": {"barrier for hopping, in the easiest direction": "Routes of this height span the whole plane. On the corrected potential one of them has 1 move, of 2.7 Å, and advances by (-2.7, 0.0) Å."}, "sites_and_saddles_in_r²SCAN+rVV10": {"lowest site": {"place": "an hcp hollow (above an atom of the second layer)", "nearest_neighbours_A": "3 W at 2.46", "height_over_the_clean_slab's_outermost_atom_A": 1.89, "most_displaced_atom_of_the_slab": "W, by 0.04 Å", "adatom's_Bader_charge_e": -0.12, "adatom's_Hirshfeld_moment_muB": 2.04, "cell's_moment_muB": 2.4, "change_in_the_work_function_eV": -0.53, "atoms_around_the_adatom_A": "Co 0.00 0.00 0.00; W 0.00 1.59 -1.87; W 1.38 -0.80 -1.87; W -1.38 -0.80 -1.87; W 2.68 1.54 -1.86; W -2.68 1.54 -1.86; W 0.00 -3.10 -1.86; Ru 0.00 0.00 -4.08"}, "saddle of the hop": {"energy_over_the_lowest_site_eV": 0.114, "place": "0.3 Å from an fcc hollow (above no atom of the second layer)", "nearest_neighbours_A": "2 W at 2.44, 1 W at 2.61", "height_over_the_clean_slab's_outermost_atom_A": 1.92, "most_displaced_atom_of_the_slab": "W, by 0.08 Å", "adatom's_Bader_charge_e": -0.07, "adatom's_Hirshfeld_moment_muB": 2.16, "cell's_moment_muB": 2.49, "change_in_the_work_function_eV": -0.54, "adatom's_rough_share_of_the_motion_along_the_path": 0.87, "atoms_around_the_adatom_A": "Co 0.00 0.00 0.00; W -1.41 0.49 -1.93; W 1.42 0.49 -1.93; W 0.01 -1.82 -1.86; W 0.01 2.74 -1.86; W -2.69 -1.88 -1.91; W 2.70 -1.88 -1.91"}}, "clean_surface": {"work_function_eV": {"r²SCAN+rVV10": 5.53, "PBEsol": 5.45, "RPBE": 5.14}, "top_layer's_d_band_centre_from_the_Fermi_level_eV": {"r²SCAN+rVV10": {"W": 0.2}}}, "free_atom": {"moment_muB": {"r²SCAN+rVV10": 3.0, "PBEsol": 3.0, "RPBE": 3.0}}, "notes_on_the_results": {"doubts": ["The methods give the adatom unlike spins at its lowest site, with 2.0 μB in r²SCAN+rVV10, 0.9 μB in PBEsol and 1.5 μB in RPBE."]}, "run_times": ["r²SCAN+rVV10 relaxation of a bulk metal in the DFT code (2 atoms): 12 s on 8 vCPUs (AMD EPYC).", "r²SCAN+rVV10 relaxation of a clean slab (64 atoms): 346 s on 16 vCPUs (AMD EPYC).", "search for sites and paths on the learned potential PET-OMat-S v1.0.0 (65 atoms): 181 s on 8 vCPUs (AMD EPYC).", "r²SCAN+rVV10 single points that steer the search in the DFT code, 3 runs (65 atoms): 127 to 227 s each on 16 vCPUs (AMD EPYC).", "search for sites and paths on the learned potential PET-OMat-S v1.0.0, corrected to the DFT points so far, 3 runs (65 atoms): 89 to 214 s each on 8 vCPUs (AMD EPYC, Intel Xeon).", "r²SCAN+rVV10 points that settle a minimum, and its search for lower states, in the DFT code, 2 runs (65 atoms): 456 to 976 s each on 16 vCPUs (AMD EPYC, AMD EPYC 9755).", "r²SCAN+rVV10 points that settle a saddle, and its search for lower states, in the DFT code (65 atoms): 1,285 s on 16 vCPUs (Intel Xeon).", "r²SCAN+rVV10 single point of a clean slab, with the search for lower states, in the DFT code (64 atoms): 935 s on 16 vCPUs (AMD EPYC 9755).", "r²SCAN+rVV10 states of a free atom in the DFT code (1 atoms): 152 s on 8 vCPUs (AMD EPYC).", "r²SCAN+rVV10 single points for the adatom's vibrations in the DFT code, 2 runs (65 atoms): 600 to 889 s each on 16 vCPUs (AMD EPYC, Intel Xeon 6975P-C).", "PBEsol relaxation of a bulk metal in the DFT code (2 atoms): 8 s on 8 vCPUs (AMD EPYC).", "PBEsol relaxation of a clean slab, 2 runs (64 atoms): 23 to 179 s each on 16 vCPUs (AMD EPYC).", "PBEsol single point of a clean slab, with the search for lower states, in the DFT code (64 atoms): 173 s on 16 vCPUs (AMD EPYC).", "PBEsol states of a free atom in the DFT code (1 atoms): 26 s on 8 vCPUs (AMD EPYC).", "PBEsol points that settle a minimum, and its search for lower states, in the DFT code, 2 runs (65 atoms): 516 to 588 s each on 16 vCPUs (Intel Xeon).", "PBEsol points that settle a saddle, and its search for lower states, in the DFT code (65 atoms): 353 s on 16 vCPUs (Intel Xeon).", "RPBE relaxation of a bulk metal in the DFT code (2 atoms): 8 s on 8 vCPUs (AMD EPYC).", "RPBE relaxation of a clean slab, 2 runs (64 atoms): 21 to 195 s each on 16 vCPUs (AMD EPYC).", "RPBE single point of a clean slab, with the search for lower states, in the DFT code (64 atoms): 189 s on 16 vCPUs (AMD EPYC).", "RPBE states of a free atom in the DFT code (1 atoms): 30 s on 8 vCPUs (AMD EPYC).", "RPBE points that settle a minimum, and its search for lower states, in the DFT code, 2 runs (65 atoms): 287 to 471 s each on 16 vCPUs (AMD EPYC, Intel Xeon).", "RPBE points that settle a saddle, and its search for lower states, in the DFT code (65 atoms): 621 s on 16 vCPUs (AMD EPYC)."]}